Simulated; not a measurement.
{"material": "amorphous SiO₂/largely crystalline HfO₂ with an oxide layer of 75% Ac and 25% Ce", "family": "dipole layers between amorphous silica and largely crystalline hafnia", "design": {"dopant": "Ac", "codopant": "Ce", "share": 25}, "added_cations_1e14_per_cm2": {"Ac": 5.44, "Ce": 1.81}, "method": "Learned potentials made this structure. NEP89 quenched the two films, and PET-MAD relaxed them, and then, with every mass set to 25 u, melted the middle of the stack at 5000 K, held it at 3200 K for 4.5 ps, cooled it to 1400 K in 9 ps and then to 100 K, and relaxed it. r²SCAN at 500 eV (PAW, Γ point, dipole correction) then relaxed it for up to 12 steps, towards 0.12 eV/Å. Atoms tagged 0 stayed where the potentials put them, and those tagged 2 moved as one body. The undoped stacks' and crystalline oxides' values were calculated beforehand in the DFT code, with the same PAW files. A threshold shift is the vacuum step of a blank, which is the same stack with a layer of HfO₂, less this stack's.", "check_against_measurements": "This method missed its check: for six elements, differences between mean shifts were 0.32 V off, where 0.25 was allowed and predicting no change gives 0.44. That supports a large change's direction, and not its size. The other quantities are unchecked. No measured shift was compared for Ac. No measured shift was compared for Ce.", "limits": "There is no silicon channel, gate metal or fixed charge, and the layer was put at the interface by hand. The potentials have no explicit long-range electrostatics. PET-MAD's energies favour large dipoles more than r²SCAN's do, so it probably exaggerates differences between layers. The slab's free faces can set its gap. The melt's height is fixed by an assumed volume for each oxide, which the added thickness mostly repeats.", "note": "This is one small glass. Its step scatters from glass to glass by 0.6 to 1.2 V, depending on the layer, so only the mean of many is a prediction. A state's shares are as the DFT code divides it among the atoms, and another division would give other shares.", "zero_of_the_shifts": "The blank only adds HfO₂ to HfO₂, which should shift nothing, yet its vacuum step lies 0.26 ± 0.05 V from that of the stack with no layer, for an unknown cause. So the zero of these shifts is unsure by about that much, and those from the blank were mostly more negative than the measured ones.", "threshold_shift_of_all_cells_V": {"mean": -0.518, "standard_error": 0.067, "cells": 126, "mean_from_the_stack_with_no_layer": -0.249}, "r2SCAN": {"vacuum_step_hafnia_less_silica_eV": -1.277, "slab_gap_eV": 1.745, "highest_filled_state_shares": {"Si": 0.01, "O": 0.9, "Hf": 0.0, "Ce": 0.01, "Ac": 0.08}, "lowest_empty_state_shares": {"Si": 0.0, "O": 0.03, "Hf": 0.0, "Ce": 0.97, "Ac": 0.0}, "threshold_shift_V": 0.029, "largest_force_left_eV_per_angstrom": 1.013, "dopants": {"Ac": {"effective_coordination_number": 5.92, "oxygen_bond_angstrom": 2.533, "share_of_its_oxygens_on_Si": 0.34, "share_of_its_oxygens_on_Hf": 0.69}, "Ce": {"effective_coordination_number": 4.38, "oxygen_bond_angstrom": 2.166, "share_of_its_oxygens_on_Si": 0.6, "share_of_its_oxygens_on_Hf": 0.4}}, "Si_O_Si_bridges": 41, "oxygens_on_one_Si": 14, "O_O_bonds": 0}, "structure_from_the_learned_potentials": {"cell_angstrom": [10.5, 10.5, 30.0], "elements": "Si O O O O O O Si O Si O O Si O Si Si O O O O O O O Si O Si Si Si O Si O O Si O Si O O O Si Si O O O O O O Si Si O O O O O O Si Si O O O O O Si Si O O O O Si O Si O Si Hf O O Hf O O Hf Hf Hf O O Hf O O Hf O O O O O O Hf Hf O O Hf O O O O O O O O Hf O O Hf O O Hf Hf O O Hf O O O O O O Hf O Hf O O O Hf O O O Hf Hf Hf Hf O O O O O Hf Hf O O Ce O O O O Ac Ce Ac Ac O O O Ac O O Ac O Ac O", "tags": "111010101010111010011001010101100011111010010110000111001101001101000001211112221112221121212212111211121112221221221211222121111212212121212222111111111111111111111", "positions_angstrom": [[6.545, 3.189, 11.824], [2.283, 9.266, 12.016], [2.666, 7.958, 14.404], [4.388, 4.452, 6.218], [0.482, 6.847, 12.8], [7.135, 4.186, 6.151], [1.917, 2.364, 12.309], [8.097, 5.47, 6.526], [7.456, 1.909, 12.258], [2.338, 1.19, 5.962], [6.13, 1.358, 9.926], [5.652, 2.505, 7.595], [5.519, 8.275, 9.714], [7.695, 6.33, 10.238], [5.211, 3.88, 17.858], [0.326, 8.301, 8.587], [8.191, 8.378, 11.787], [5.387, 7.601, 8.196], [7.51, 8.94, 7.129], [4.035, 8.821, 10.028], [7.616, 6.612, 16.291], [2.685, 3.723, 7.93], [7.8, 0.941, 7.72], [0.877, 3.044, 11.272], [9.202, 10.196, 5.574], [8.971, 1.32, 12.111], [0.176, 9.542, 5.905], [1.641, 5.956, 12.173], [9.549, 5.746, 5.825], [4.659, 1.514, 10.661], [7.336, 6.347, 13.06], [5.148, 8.707, 5.934], [6.307, 1.23, 8.367], [0.181, 9.492, 7.519], [2.619, 8.385, 10.712], [9.87, 2.596, 11.644], [9.468, 8.468, 9.488], [4.543, 0.406, 11.758], [7.361, 5.04, 9.315], [5.132, 10.328, 6.19], [6.207, 3.873, 13.268], [1.743, 5.409, 5.99], [5.978, 4.854, 8.432], [2.608, 6.808, 11.159], [0.517, 6.892, 7.797], [3.497, 1.757, 9.579], [3.174, 6.444, 14.651], [0.481, 6.482, 6.223], [0.49, 7.967, 5.437], [2.345, 2.781, 5.505], [3.814, 0.568, 5.645], [6.872, 9.227, 9.745], [1.553, 8.59, 9.541], [1.07, 4.652, 11.406], [2.765, 4.144, 6.36], [6.256, 7.944, 6.865], [7.263, 3.917, 10.532], [5.733, 7.486, 11.194], [8.501, 5.274, 8.102], [4.948, 2.927, 11.458], [6.557, 0.323, 5.527], [7.849, 10.387, 6.458], [7.264, 7.03, 11.641], [8.932, 0.177, 10.914], [1.267, 0.123, 5.333], [1.072, 2.613, 9.715], [5.297, 0.058, 7.816], [2.272, 2.344, 8.675], [1.971, 1.234, 7.546], [5.749, 4.013, 7.041], [7.004, 6.656, 6.246], [8.386, 9.242, 10.401], [10.034, 2.204, 24.232], [7.361, 0.388, 20.977], [6.952, 5.748, 19.479], [0.768, 5.69, 20.452], [2.683, 5.429, 13.4], [3.636, 3.953, 24.659], [2.193, 7.451, 23.137], [4.784, 5.701, 24.225], [2.281, 4.3, 17.318], [9.031, 2.482, 18.187], [4.224, 3.169, 16.782], [10.032, 5.703, 24.241], [6.034, 5.702, 22.64], [6.076, 0.451, 24.606], [0.914, 2.365, 20.312], [2.091, 4.005, 21.057], [8.884, 7.454, 24.667], [4.509, 5.354, 18.013], [8.887, 0.46, 24.667], [1.901, 0.289, 20.961], [8.885, 3.952, 24.662], [4.783, 9.198, 24.231], [3.136, 9.272, 20.096], [0.783, 9.196, 22.655], [7.271, 3.419, 20.759], [8.461, 0.664, 18.754], [1.919, 5.555, 18.88], [0.827, 3.955, 24.605], [7.393, 7.752, 21.101], [6.546, 1.177, 18.712], [1.331, 9.224, 18.935], [3.311, 9.2, 22.843], [2.021, 7.626, 20.987], [10.095, 3.995, 20.228], [5.893, 1.865, 20.464], [8.563, 2.204, 22.843], [0.827, 0.453, 24.605], [7.449, 7.453, 23.134], [3.832, 9.331, 18.266], [3.636, 7.451, 24.658], [10.034, 9.202, 24.242], [8.235, 7.296, 19.367], [8.562, 9.205, 22.856], [3.308, 5.702, 22.842], [0.177, 9.317, 20.584], [0.79, 2.202, 22.65], [10.365, 7.749, 16.061], [1.256, 10.387, 16.013], [0.782, 5.706, 22.653], [3.314, 2.2, 22.849], [6.077, 3.958, 24.606], [8.201, 4.101, 19.108], [3.636, 0.449, 24.662], [6.145, 9.248, 20.518], [1.789, 2.54, 18.543], [8.829, 4.48, 15.138], [9.305, 5.805, 18.385], [7.45, 0.454, 23.139], [4.984, 9.524, 15.709], [8.561, 5.704, 22.852], [6.076, 7.448, 24.601], [0.159, 9.318, 17.239], [7.447, 3.954, 23.133], [9.579, 5.903, 16.381], [4.782, 2.201, 24.238], [9.228, 0.186, 16.925], [6.036, 2.208, 22.655], [6.833, 8.665, 18.71], [0.826, 7.454, 24.615], [6.037, 9.197, 22.648], [2.198, 3.951, 23.133], [2.199, 0.45, 23.134], [3.869, 1.04, 14.36], [4.637, 0.192, 20.604], [3.39, 2.882, 13.762], [2.015, 2.807, 15.46], [9.973, 7.304, 20.543], [4.864, 3.238, 19.363], [2.659, 5.806, 16.02], [0.538, 9.004, 13.626], [6.8, 5.215, 14.813], [4.592, 5.545, 20.488], [5.236, 7.713, 17.104], [4.626, 7.917, 20.435], [6.774, 3.912, 17.485], [0.378, 4.415, 16.751], [4.583, 9.314, 13.404], [9.591, 0.736, 13.487], [4.815, 6.527, 14.739], [10.147, 2.271, 15.704], [10.004, 0.792, 20.182], [3.511, 0.708, 16.749], [9.3, 9.154, 18.967]]}, "structure_after_r2SCAN": {"cell_angstrom": [10.5, 10.5, 30.0], "elements": "Si O O O O O O Si O Si O O Si O Si Si O O O O O O O Si O Si Si Si O Si O O Si O Si O O O Si Si O O O O O O Si Si O O O O O O Si Si O O O O O Si Si O O O O Si O Si O Si Hf O O Hf O O Hf Hf Hf O O Hf O O Hf O O O O O O Hf Hf O O Hf O O O O O O O O Hf O O Hf O O Hf Hf O O Hf O O O O O O Hf O Hf O O O Hf O O O Hf Hf Hf Hf O O O O O Hf Hf O O Ce O O O O Ac Ce Ac Ac O O O Ac O O Ac O Ac O", "tags": "111010101010111010011001010101100011111010010110000111001101001101000001211112221112221121212212111211121112221221221211222121111212212121212222111111111111111111111", "positions_angstrom": [[6.812, 3.152, 11.629], [2.435, 9.169, 11.977], [2.909, 7.659, 14.3], [4.388, 4.452, 6.218], [0.59, 6.838, 12.568], [7.135, 4.186, 6.151], [1.812, 2.394, 12.076], [8.097, 5.47, 6.526], [7.463, 1.709, 12.09], [2.338, 1.19, 5.962], [6.023, 1.229, 9.933], [5.652, 2.505, 7.595], [5.519, 8.331, 9.668], [7.579, 6.142, 10.409], [5.028, 3.534, 17.384], [0.326, 8.301, 8.587], [8.206, 8.349, 11.707], [5.387, 7.601, 8.196], [7.51, 8.94, 7.129], [4.063, 8.964, 9.977], [7.806, 6.371, 16.527], [2.685, 3.723, 7.93], [7.8, 0.941, 7.72], [0.749, 3.07, 11.073], [9.202, 10.196, 5.574], [9.01, 1.206, 11.944], [0.176, 9.542, 5.905], [1.678, 5.889, 11.901], [9.549, 5.746, 5.825], [4.664, 1.746, 10.711], [7.044, 6.691, 13.228], [5.148, 8.707, 5.934], [6.307, 1.23, 8.367], [0.181, 9.492, 7.519], [2.671, 8.36, 10.619], [9.79, 2.576, 11.541], [9.427, 8.325, 9.412], [4.348, 0.97, 12.083], [7.393, 4.973, 9.291], [5.132, 10.328, 6.19], [6.845, 3.994, 13.0], [1.743, 5.409, 5.99], [5.978, 4.854, 8.432], [2.682, 6.746, 10.9], [0.517, 6.892, 7.797], [3.472, 1.866, 9.646], [3.074, 6.051, 14.436], [0.481, 6.482, 6.223], [0.49, 7.967, 5.437], [2.345, 2.781, 5.505], [3.814, 0.568, 5.645], [6.897, 9.229, 9.676], [1.532, 8.656, 9.539], [0.969, 4.668, 11.094], [2.765, 4.144, 6.36], [6.256, 7.944, 6.865], [7.547, 3.642, 10.235], [5.694, 7.563, 11.136], [8.501, 5.274, 8.102], [5.19, 3.192, 11.286], [6.557, 0.323, 5.527], [7.849, 10.387, 6.458], [7.176, 7.067, 11.692], [9.028, 0.114, 10.713], [1.267, 0.123, 5.333], [0.949, 2.554, 9.554], [5.297, 0.058, 7.816], [2.272, 2.344, 8.675], [1.971, 1.234, 7.546], [5.749, 4.013, 7.041], [7.004, 6.656, 6.246], [8.409, 9.18, 10.319], [9.699, 1.696, 23.828], [7.003, -0.064, 20.544], [6.758, 5.289, 19.034], [0.394, 5.324, 20.002], [2.676, 5.209, 13.059], [3.301, 3.444, 24.255], [1.858, 6.943, 22.733], [4.449, 5.193, 23.821], [2.136, 3.902, 16.96], [8.615, 2.068, 17.807], [4.085, 2.808, 16.267], [9.697, 5.195, 23.836], [5.699, 5.194, 22.236], [5.741, -0.058, 24.202], [0.67, 1.922, 19.918], [1.836, 3.499, 20.673], [8.549, 6.946, 24.263], [4.203, 4.934, 17.569], [8.552, -0.048, 24.263], [1.536, -0.178, 20.597], [8.55, 3.444, 24.258], [4.448, 8.69, 23.826], [2.751, 8.732, 19.749], [0.448, 8.688, 22.251], [6.972, 2.923, 20.376], [8.035, 0.22, 18.336], [1.754, 5.119, 18.583], [0.492, 3.446, 24.201], [7.064, 7.271, 20.678], [6.115, 0.753, 18.261], [0.921, 8.66, 18.753], [2.976, 8.692, 22.439], [1.867, 6.921, 20.635], [9.826, 3.487, 19.934], [5.537, 1.413, 20.041], [8.228, 1.696, 22.439], [0.492, -0.055, 24.201], [7.114, 6.945, 22.729], [3.252, 8.827, 17.869], [3.301, 6.943, 24.254], [9.7, 8.694, 23.838], [7.958, 6.874, 18.885], [8.227, 8.697, 22.452], [2.973, 5.193, 22.438], [-0.291, 9.009, 20.277], [0.455, 1.694, 22.246], [10.408, 7.487, 15.819], [0.983, 10.228, 15.978], [0.447, 5.198, 22.249], [2.98, 1.692, 22.444], [5.742, 3.45, 24.201], [8.001, 3.684, 18.838], [3.301, -0.059, 24.257], [5.819, 8.746, 20.137], [1.627, 2.06, 18.185], [8.919, 4.488, 14.892], [9.371, 5.397, 18.344], [7.115, -0.054, 22.735], [5.025, 9.35, 15.588], [8.226, 5.196, 22.448], [5.741, 6.94, 24.197], [-0.115, 9.024, 17.023], [7.112, 3.446, 22.729], [9.734, 5.626, 16.281], [4.448, 1.693, 23.834], [8.851, -0.238, 16.556], [5.702, 1.7, 22.251], [6.543, 8.357, 18.328], [0.491, 6.945, 24.211], [5.702, 8.689, 22.244], [1.863, 3.443, 22.728], [1.864, -0.058, 22.73], [3.12, 0.413, 14.297], [4.27, -0.284, 20.147], [3.216, 2.353, 13.596], [1.791, 2.638, 15.142], [9.659, 6.982, 20.25], [4.652, 2.843, 18.868], [2.167, 5.471, 15.644], [0.693, 8.914, 13.613], [6.875, 5.11, 14.79], [4.016, 5.077, 20.068], [4.867, 7.399, 16.855], [4.337, 7.442, 19.794], [6.572, 3.643, 16.972], [0.17, 3.911, 16.716], [4.624, 9.265, 13.279], [9.628, 0.581, 13.294], [4.66, 5.77, 14.782], [9.927, 1.897, 15.554], [9.647, 0.449, 19.745], [3.4, 0.402, 16.712], [8.941, 8.8, 18.635]]}, "run_times": ["melt and quench of 2 cells with the learned potential PET-MAD, 64 runs (165 atoms): 2,107 to 7,137 s each on 4 vCPUs (AMD EPYC, Intel Xeon).", "r²SCAN relaxation, 128 runs (165 atoms): 450 to 18,720 s each on 16 vCPUs (AMD EPYC, Intel Xeon).", "HSE06 single point, 4 runs (165 atoms): 809 to 3,202 s each on 16 vCPUs (AMD EPYC, Intel Xeon)."]}